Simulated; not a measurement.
{"formula": "CdZnSe2", "space_group": "I-42d", "property": "point defect", "of": {"defect": "Se on Zn's site"}, "method": {"name": "DD-RSH-CAM supercell at one k-point, with the atoms held where r²SCAN+rVV10 left them after a search in PBEsol, and corrected for its size", "program": "VASP 6.6.1, with our DFT code for the band gap and the permittivities, and pydefect 0.10.1 for the correction", "known_error": "This sort of defect wasn't checked systematically, but donors' levels deeper than 0.1 eV were 0.4 eV from measured ones on average, and anion vacancies' 0.2 eV."}, "notes": ["Charges from +4 to −2 were calculated, in a supercell of 48 atoms whose images lie 11.0 Å apart. There, at one mean-value k-point, away from Γ, VASP relaxed 22 defect structures with PBEsol, and then, with r²SCAN+rVV10, the best at each charge that the defect held. A relaxation stops, often at its first step in the second functional, once it is predicted to gain under 4 meV more in the first or 8 meV in the second, and that gain is counted. One that runs out of steps may have up to 50 meV left. The size correction (after Kumagai and Oba) uses a static permittivity of 9.7.", "Only the nearest neighbours are listed, so longer bonds may be left out.", "The remaining notes are on the crystal's structure and ground state.", "The gap in r²SCAN+rVV10 is typically 20 to 30% too narrow, by our tests."], "caution": "Some of these results are doubtful; see the notes after them.", "values": {"host_band_gap_eV": 2.46, "stable_charges": [2, 1, 0, -2], "further_charges_may_be_stable": true, "transition_levels": [{"charges": "+2/+1", "above_valence_band_eV": 0.47, "below_conduction_band_eV": 1.98}, {"charges": "+1/0", "above_valence_band_eV": 0.81, "below_conduction_band_eV": 1.64}, {"charges": "0/-2", "above_valence_band_eV": 2.16, "below_conduction_band_eV": 0.3}]}, "structure": {"cell": {"a": 5.895, "c": 11.604}, "sites": [["Cd", "4a", 0, 0, 0], ["Zn", "4b", 0, 0, 0.5], ["Se", "8d", 0.278, 0.25, 0.125]], "relaxed_in": "r²SCAN+rVV10", "starting_structure": "a calculated one from the Alexandria database"}, "ground_state": {"method": "r²SCAN+rVV10", "program": "our DFT code", "energy_above_hull_meV_per_atom": 4, "magnetic_order": "none"}, "notes_on_the_results": {"notes": ["VASP then ran DD-RSH-CAM on five of the defect's structures and on the perfect cell, with the atoms held. Those are the states that were stable in r²SCAN or might become so, and the hybrid hasn't tested any other charge. The valence-band top is the perfect cell's highest level, moved by r²SCAN's step from its k-point to the true top, and the gap of 2.5 eV is DD-RSH-CAM's by our DFT code. DD-RSH-CAM's share of exact exchange falls from 100% at short range to 15% at long range, which is the inverse of the crystal's electronic permittivity, and is half way between at 0.4 Å.", "As the Fermi level rises through the gap, the defect's charge goes from +2 to +1, then 0, then −2. (+2/+1) lies 0.47 eV above the valence-band top and 1.98 eV below the conduction-band bottom. (+1/0) lies 0.81 eV above the valence-band top and 1.64 eV below the conduction-band bottom. (0/−2) lies 2.16 eV above the valence-band top and 0.30 eV below the conduction-band bottom. It takes more than one electron at once, but there the charge −1 lies 0.01 eV higher, so near that a negative U isn't shown.", "Counting from the valence-band top, the study from r²SCAN+rVV10's energies, in HSE06's gap of 1.9 eV, has (+2/+1) at 0.18 eV; (+1/0) at 0.54 eV; (0/−1) at 1.70 eV; (−1/−2) at 1.75 eV. That puts (+2/+1) 1.72 eV, (+1/0) 1.36 eV, (0/−1) 0.21 eV and (−1/−2) 0.15 eV below HSE06's conduction-band bottom.", "At a charge of +2, it has 4 Se at 2.54 to 2.59 Å, where Zn had 4 Se at 2.45 Å. At a charge of +1, with one unpaired electron and 86% of the atoms' spin on two Se, it has 4 Se at 2.54 to 3.00 Å, where Zn had 4 Se at 2.45 Å, and lies 0.5 Å off the site. At a charge of 0, it has 3 Se at 2.52 to 2.59 Å, where Zn had 4 Se at 2.45 Å (of which 1 Se is now 3.31 Å away), and lies 0.9 Å off the site. At a charge of −2, it has 2 Se at 2.49 to 2.84 Å, 1 Zn at 2.57 Å and 1 Cd at 2.71 Å, where Zn had 4 Se at 2.45 Å (of which 2 Se are now 3.55 to 3.58 Å away), and lies 1.8 Å off the site, and one Se atom has moved 1.5 Å away from the defect's site.", "That near the conduction-band bottom, and at so high a charge, (0/−2) may not lie in the gap at all, given the error of the correction for the cell's size."]}, "run_times": {"this_property": ["Our DFT code, r²SCAN DFPT permittivity and Born charges with their ground state (8 atoms, 147 k-points, further k-points of its own for the field's response): 32 s on 16 vCPUs (AMD EPYC).", "Our DFT code, RPA@r²SCAN dielectric matrix at one q-point with its ground state (8 atoms, 4 k-points, 841 empty bands, 150 eV screening cutoff): 23 s on 16 vCPUs (AMD EPYC).", "Our DFT code, DD-RSH-CAM single point (8 atoms, 75 k-points): 61 s on 16 vCPUs (AMD EPYC).", "Our DFT code, r²SCAN single point, 2 runs (8 atoms): 6 s (75 k-points) and 8 s (200 k-points) on 4 vCPUs (AMD EPYC).", "Our DFT code, r²SCAN single point with band energies, 3 runs (8 atoms): from 6 s (75 k-points, bands at 3 k-points) to 10 s (5×5×5 k-mesh, bands at 4 k-points) on 4 vCPUs (AMD EPYC), summing to 26 s.", "Our DFT code, HSE06 single point (8 atoms, 75 k-points): 26 s on 16 vCPUs (AMD EPYC).", "Our DFT code, r²SCAN DFPT Γ-point phonons, permittivity and Born charges with their ground state (8 atoms, 147 k-points, further k-points of its own for the field's response): 54 s on 16 vCPUs (AMD EPYC).", "pydefect, finite-size charge corrections, 26 runs: 2 to 3 s each on 4 vCPUs (AMD EPYC), summing to 57 s.", "Its runs, timed or not, include those on the perfect crystal, and the semilocal search for the defect's structures."]}}